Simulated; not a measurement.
{"formula": "TaON", "space_group": "P2_1/c", "property": "point defect", "of": {"defect": "N vacancy"}, "method": {"name": "DD-RSH-CAM supercell at one k-point, with the atoms relaxed from where r²SCAN left them after a search in PBEsol, and corrected for its size, with r²SCAN's changes of energy in a larger supercell of 192 atoms", "program": "VASP 6.6.1, with our DFT code for the band gap and the permittivities, and pydefect 0.10.1 for the correction", "known_error": "Seven anion vacancies' levels were 0.2 eV from measured ones on average; those tests had no larger supercell and no relaxation in the hybrid."}, "notes": ["Charges from +3 to +1 were calculated, in a supercell of 96 atoms whose images lie 10.4 Å apart. There, at one mean-value k-point, away from Γ, VASP relaxed six defect structures with PBEsol, and then, with r²SCAN, the best at each charge that the defect held. A relaxation stops, often at its first step in the second functional, once it is predicted to gain under 4 meV more in the first or 8 meV in the second, and that gain is counted. One that runs out of steps may have up to 50 meV left. The size correction (after Kumagai and Oba) uses a static permittivity of 19 to 33 by axis.", "The remaining notes are on the crystal's structure and ground state.", "The gap in r²SCAN is typically 20 to 30% too narrow, by our tests."], "caution": "Some of these results are doubtful; see the notes after them.", "structure": {"cell": {"a": 4.972, "b": 5.035, "c": 5.186, "beta": 99.64}, "sites": [["Ta", "4e", 0.207, 0.0453, 0.2839], ["O", "4e", 0.4378, 0.1742, 0.653], ["N", "4e", 0.0557, 0.744, 0.5211]], "relaxed_in": "r²SCAN", "starting_structure": "a measured one from the Crystallography Open Database"}, "values": {"host_band_gap_eV": 3.39, "stable_charges": null, "transition_levels": [{"charges": "+3/+1", "above_valence_band_eV": 1.91, "below_conduction_band_eV": 1.47}, {"charges": "+1/0", "above_valence_band_eV": null, "below_conduction_band_eV": null}]}, "ground_state": {"method": "r²SCAN", "program": "our DFT code", "energy_above_hull_meV_per_atom": 0, "magnetic_order": "none"}, "notes_on_the_results": {"notes": ["VASP then relaxed the perfect cell and three of the defect's structures in DD-RSH-CAM, on the same lattice. The perfect cell's atoms moved by up to 0.02 Å, which gained 0.07 eV, and the defect's structures were given the same moves beforehand. The valence-band top is the perfect cell's highest level, moved by r²SCAN's step from its k-point to the true top. The gap of 3.39 eV is DD-RSH-CAM's by our DFT code on r²SCAN's structure, plus the 0.04 eV by which relaxing widened it at the cell's k-point. These values leave out spin–orbit coupling, which hardly changes the ground state's gap. DD-RSH-CAM's share of exact exchange falls from 100% at short range to 13% at long range, which is the inverse of the crystal's electronic permittivity, and is half way between at 0.3 Å. Where a band edge is made of d levels whose shell isn't full, DD-RSH-CAM's gap can be far too wide: by 1 to 3 eV in the monoxides from MnO to NiO (Liu et al., 2020, J. Phys.: Condens. Matter 32, 015502). In our tests it is 0.7 eV too wide in TiO₂, whose shell is empty, and in LiCoO₂, whose cobalt has no moment, it is 6.5 eV where HSE06 gives 4.2.", "The study in r²SCAN has these doubts. With the Fermi level at the valence-band top, O on N's site and a distant vacancy of O together cost 0.6 eV less, so there this vacancy may turn into such a pair. No charge more negative than +1 was calculated. The defect may rearrange again to take more carriers, so which of those are stable isn't known. The hybrid started only from its structures, so a level beside a charge of 0 isn't settled here either.", "With r²SCAN, VASP also relaxed the states that are stable or nearly so in a larger supercell, of 192 atoms whose images lie 13.1 Å apart, and corrected them likewise. That changed their energies by +0.03 eV at +3, +0.05 eV at +2 and +0.08 eV at +1. DD-RSH-CAM wasn't run in that cell, and its energies at those charges are given the same changes.", "As the Fermi level rises through the gap, the defect's charge seems to go from +3 to +1, then 0. (+3/+1) lies 1.91 eV above the valence-band top and 1.47 eV below the conduction-band bottom. It takes more than one electron at once, but there the charge +2 lies 0.06 eV higher, so near that a negative U isn't shown. (+1/0) isn't settled: at a charge of 0, its electron might trap itself in so polar a crystal, and no distortion that would trap it was calculated. It isn't known whether the defect can turn negative.", "Counting from the valence-band top, the study from r²SCAN's energies, in HSE06's gap of 3.1 eV, has (+3/+1) at 1.75 eV; (+1/0) not settled. That puts (+3/+1) 1.37 eV below HSE06's conduction-band bottom. Not all of that study's levels are settled.", "At a charge of +3, its 4 nearest Ta (at first 2.05 to 2.18 Å away) move about 0.2 Å outwards, and its nearest O (at first 2.49 Å away) moves about 0.2 Å inwards. At a charge of +1, its 4 nearest Ta (at first 2.05 to 2.18 Å away) move about 0.05 Å outwards, and its nearest O (at first 2.49 Å away) moves about 0.05 Å inwards.", "The defect's own relaxation in DD-RSH-CAM gained 0.03 eV at +3, 0.02 eV at +2 and 0.02 eV at +1.", "The following capture's numbers are only for information, and aren't settled, since one of its two states isn't counted as stable. At a charge of +1 the defect can capture a hole from the valence-band top, which frees 1.85 eV. The atoms then move, by 2.4 amu^½ Å in mass-weighted distance, and give 0.62 eV to phonons, so the emission peaks at 1.24 eV. Of that relaxation, 0.18 eV is the correction for the cell's size, mostly for the ions' polarisation beyond it. The motion and its forces are only those within the cell. By the forces that set off that motion, the phonons' mean energy is 56 meV, and so the Huang–Rhys factor is 11. That makes the band 0.44 eV wide at half its height in the cold, and 0.49 eV at 300 K. The two states' parabolas cross 0.62 eV up, which is the classical barrier to capture without light. Any error in DD-RSH-CAM's gap passes into these energies. This capture is at the level (+2/+1), 1.85 eV above the valence-band top and 1.53 eV below the conduction-band bottom. That isn't among the levels above, since the state at a charge of +2 misses being stable by 0.06 eV where it comes nearest. In that state, with one unpaired electron and 49% of the atoms' spin on two Ta, its 4 nearest Ta (at first 2.05 to 2.18 Å away) move about 0.15 Å outwards, and its nearest O (at first 2.49 Å away) moves about 0.1 Å inwards.", "The remaining notes are on the crystal's structure and ground state.", "Only estimates put some other structures of this formula higher, so one may still be lower. They rest partly on a stored DFT result in ABINIT's r²SCAN, shifted by a fit to the scale of our DFT code's r²SCAN, and partly on a structure that a learned potential relaxed, and DFT didn't."]}, "run_times": {"this_property": ["Our DFT code, r²SCAN DFPT permittivity and Born charges with their ground state (12 atoms, 120 k-points, further k-points of its own for the field's response): 28 s on 4 vCPUs (Intel Xeon Platinum 8375C).", "Our DFT code, RPA@r²SCAN dielectric matrix at one q-point with its ground state (12 atoms, 4 k-points, 1,149 empty bands, 150 eV screening cutoff): 13 s on 16 vCPUs (AMD EPYC).", "Our DFT code, DD-RSH-CAM single point (12 atoms, 80 k-points): 51 s on 16 vCPUs (AMD EPYC).", "Our DFT code, DD-RSH-CAM's screened stand-in single point with band energies (12 atoms, 80 k-points, bands at 5 k-points): 69 s on 16 vCPUs (AMD EPYC).", "Our DFT code, r²SCAN single point (12 atoms, 80 k-points): 8 s on 4 vCPUs (AMD EPYC).", "Our DFT code, HSE06 single point with band energies (12 atoms, 80 k-points, bands at 5 k-points): 49 s on 16 vCPUs (AMD EPYC).", "Our DFT code, r²SCAN single point with band energies (12 atoms, 160 k-points, bands at 4 k-points): 14 s on 4 vCPUs (AMD EPYC).", "Our DFT code, r²SCAN DFPT Γ-point phonons, permittivity and Born charges with their ground state (12 atoms, 120 k-points, further k-points of its own for the field's response): 18 s on 16 vCPUs (AMD EPYC).", "pydefect, finite-size charge corrections, 17 runs: 2 to 3 s each on 4 vCPUs, summing to 38 s.", "Its runs, timed or not, include those on the perfect crystal, and the semilocal search for the defect's structures."]}}